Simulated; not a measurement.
{"formula": "ScTi3In3", "space_group": "P6_3/m", "property": "relaxed structure and formation energy", "method": {"name": "r²SCAN", "program": "dft", "known_error": "On alloys and other crystals with few anions or none in our tests, it missed measured formation enthalpies by 0.05 eV per atom and volumes by 1.5% on average. Its competing phases and elements may have used any of our builds. Put on one zero, their energies agreed within 0.13 meV per atom in nine of ten, but about one magnetic run in fifty ended in another state."}, "notes": ["A learned potential took the relaxation's first steps, and DFT finished it. No distortion of lower symmetry was looked for, except any that an order of spins or orbitals brings, so the crystal may be unstable against one.", "The hull is built from a list of measured and predicted phases of these elements, in the same method. Most of those were relaxed by a learned potential and then loosely by DFT, which in a few left the potential's cell as it was.", "In our tests the cohesive energies of 22 transition metals missed by 0.4 eV per atom on average, and a compound carries its elements' errors in proportion.", "The states at the Fermi level are averaged over about 0.1 eV.", "The formation energy is relative to hcp Sc (ferromagnetic in r²SCAN, unlike the real metal; the moments lower that metal by about 40 meV per Sc atom), ω-Ti (lower in r²SCAN than its usual form) and tetragonal In.", "Our list of phases has no other structure of this formula, so none was compared.", "A non-collinear magnetic order, of which none was calculated, may be lower.", "r²SCAN can give a metal moments that are too large, or that the real one lacks, and can choose the wrong order."], "caution": "Some of these results are doubtful; see the notes after them.", "structure": {"cell": {"a": 8.246, "c": 4.781}, "sites": [["Sc", "2c", "1/3", "2/3", 0.25], ["Ti", "6h", 0.0155, 0.2126, 0.25], ["In", "6h", 0.4522, 0.3721, 0.25]], "relaxed_in": "r²SCAN", "before_relaxation": {"source": "a calculated one from the Alexandria database", "space_group": "P6_3/m", "cell": {"a": 8.283, "c": 4.751}, "sites": [["Sc", "2c", "1/3", "2/3", 0.25], ["Ti", "6h", 0.0139, 0.2115, 0.25], ["In", "6h", 0.4517, 0.3712, 0.25]]}}, "values": {"formation_energy_eV_per_atom": -0.263, "energy_above_hull_meV_per_atom": 69, "cohesive_energy_eV_per_atom": 3.87, "band_gap_eV": 0.0, "states_at_fermi_level_per_eV_per_atom": 0.51, "unenhanced_sommerfeld_coefficient_mJ_per_K2_per_mol_of_atoms": 1.21, "density_g_per_cm3": 6.29, "volume_Å3_per_atom": 20.11, "magnetic_order": "ferrimagnetic", "kind_of_order_is_decided_in_this_method": true, "net_moment_μB_per_formula_unit": 0.48, "dimensions_of_bonding": 3, "is_polar": false, "nearest_neighbours_Å": {"Ti–In": 2.81, "Sc–In": 3.04}, "neighbours": {"Sc": "9 In (3 at 3.04 and 6 at 3.08 Å) and 3 Ti at 3.33 Å [anticuboctahedron]", "Ti": "5 In at 2.81 to 3.23 Å, 6 Ti at 2.93 Å and 1 Sc at 3.33 Å [anticuboctahedron]", "In": "5 Ti at 2.81 to 3.23 Å, 4 In (2 at 3.02 and 2 at 3.37 Å) and 3 Sc (1 at 3.04 and 2 at 3.08 Å) [anticuboctahedron]"}, "lowest_mixture_of_other_formulas": [{"formula": "Ti2In", "space_group": "I4/mmm", "share_of_atoms": 0.429, "formation_energy_eV_per_atom": -0.227, "structure_is_from": "OQMD"}, {"formula": "ScIn", "space_group": "P4/mmm", "share_of_atoms": 0.286, "formation_energy_eV_per_atom": -0.556, "structure_is_from": "the Materials Project"}, {"formula": "TiIn", "space_group": "P4/mmm", "share_of_atoms": 0.286, "formation_energy_eV_per_atom": -0.263, "structure_is_from": "the Materials Project"}], "energy_above_that_mixture_meV_per_atom": 69}, "notes_on_the_results": {"notes": ["In its magnetic order, a distortion strains the crystal by up to 0.2% and shifts atoms by up to 0.02 Å, which is averaged out in the structure that is given."]}, "run_times": {"relaxation_and_ground_state": ["The learned potential PET-MAD, first guess at the structure, which DFT may not use (14 atoms): 9 s on 4 vCPUs (AMD EPYC).", "r²SCAN single point, 2 runs (14 atoms): 15 s (45 k-points, spin-polarised) and 18 s (200 k-points, light settings) on 4 vCPUs (Intel Xeon).", "r²SCAN single point, 16 runs (spin-polarised): from 9 s to 1.7 min (both of those: 14 atoms, 200 k-points, light settings) on 16 vCPUs, summing to 14 min.", "r²SCAN relaxation, 2 runs (14 atoms, 200 k-points, spin-polarised, 5 steps): 25 to 57 s each on 16 vCPUs (Intel Xeon).", "r²SCAN single point (28 atoms, 100 k-points, spin-polarised, light settings): 11 min on 16 vCPUs (AMD EPYC).", "r²SCAN single point with band energies (14 atoms, 324 k-points, bands at 228 k-points, spin-polarised): 94 s on 16 vCPUs (Intel Xeon).", "Together these used 7.5 vCPU-hours."]}}